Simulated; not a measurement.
{"formula": "Ba4Sb6O19", "space_group": "I23", "property": "Bader charges", "method": {"name": "r²SCAN, with Bader's analysis of the density", "program": "our DFT code", "known_error": "In our tests on over 100 crystals, our DFT code's and VASP's mean charges of an element differed by 0.01 e in the median, and by about 0.3 e at most, in perchlorates, where our DFT code's match a calculation with all the electrons."}, "notes": ["Sites are numbered by element in the order of the structure's list, and are given only where an element's atoms differ by 0.05 e or more.", "A Bader charge is not an oxidation state: in a salt it's usually smaller, and in an alloy it also counts how the atoms share the space.", "Our own script averages the atoms' charges, and gives any maximum of the density on a bond between two like atoms of a non-metal or metalloid to those atoms.", "The values leave out spin–orbit coupling.", "The remaining notes are on the crystal's structure and ground state.", "The gap in r²SCAN is typically 20 to 30% too narrow, by our tests."], "structure": {"cell": {"a": 9.558}, "sites": [["Ba", "8c", 0.1518, 0.1518, 0.1518], ["Sb", "12e", 0.1596, 0.5, 0], ["O", "2a", 0, 0, 0], ["O", "12d", 0.363, 0, 0], ["O", "24f", 0.0178, 0.2906, 0.6575]], "relaxed_in": "r²SCAN", "starting_structure": "a calculated one from the Alexandria database"}, "values": {"mean_charges_e": {"Ba": 1.63, "Sb": 3.07, "O": -1.31}, "charges_of_unlike_sites_e": {"O1": -1.44, "O2": -1.31, "O3": -1.3}, "mean_basin_volumes_Å3": {"Ba": 24.6, "Sb": 8.9, "O": 14.7}}, "ground_state": {"method": "r²SCAN", "program": "our DFT code", "energy_above_hull_meV_per_atom": 0, "magnetic_order": "none"}, "run_times": {"this_property": ["Our DFT code, r²SCAN single point with Bader charges (29 atoms, 5×5×5 k-mesh): 46 s on 4 vCPUs (AMD EPYC)."]}}